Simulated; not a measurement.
{"formula": "CaSn2Bi2", "space_group": "R-3m", "property": "orbital make-up of the electronic states", "method": {"name": "r²SCAN+rVV10, with Löwdin's projections of the states", "program": "our DFT code", "known_error": "In our tests on 61 crystals, our DFT code and VASP agreed within 0.05 eV on a centre and 1 point on a share nine times in ten, but another choice of orbitals often changes a share by 10 to 60% of itself, and typically moves a centre by 0.1 eV, or by 0.3 for an early metal's d and 0.7 for a metal's p."}, "notes": ["Our DFT code projects the states on free atoms' orbitals, made orthogonal by Löwdin's method, and our own script averages over energy, so counts and shares are approximate.", "A shell's centre is the mean energy of the middle 80% of its filled states, over all its element's atoms, and its marks are the means around their 10% and 90% points. Its count includes its share of the bonds, so a formally empty shell has one too.", "Energies are from the Fermi level, and states are counted down to −17 eV. A shell may have gaps between its marks, so its centre is a mean and needn't be a level. Weight in a distant band can pull a mark far out, and the centre too.", "Densities of states are of both spins, and are converged to about 5%, except beside narrow peaks and in dips. Those at the Fermi level are averaged over about 0.1 eV, so beside a steep edge they take in its tail.", "The rest of the states lies in shells that aren't named, such as most elements' outer s, or in no orbital, as between the atoms. Most metals' empty p shells aren't projected on, so their neighbours' counts and shares take in part of that weight.", "The empty d shell of Ca is projected on for the shares, and not for the counts.", "The d shell of Ca is wide enough to take in part of the neighbours' states, so its weight at the Fermi level can be too high.", "These states are calculated without spin–orbit coupling, which would split Bi 6p and Sn 5p."], "values": {"filled_shells": {"Sn 5s": {"electrons_per_atom": 1.7, "centre_eV": -7.11, "lower_mark_eV": -10.1, "upper_mark_eV": -2.1}, "Sn 5p": {"electrons_per_atom": 2.3, "centre_eV": null, "lower_mark_eV": null, "upper_mark_eV": -1.5}, "Bi 6s": {"electrons_per_atom": 1.8, "centre_eV": -11.49, "lower_mark_eV": -12.3, "upper_mark_eV": -7.9}, "Bi 6p": {"electrons_per_atom": 3.9, "centre_eV": -2.8, "lower_mark_eV": -6.1, "upper_mark_eV": -1.3}}, "states_at_the_fermi_level_per_eV_per_atom": 0.067, "mean_states_per_eV_per_atom_in_ranges_from_the_fermi_level": {"−1.5 to 0 eV": 0.26, "−0.3 to 0 eV": 0.043, "0 to 0.3 eV": 0.13, "0 to 1.5 eV": 0.8}, "shares_at_the_fermi_level_percent": {"Sn 5p": 40, "Bi 6p": 23, "Sn 5s": 12, "Bi 6s": 6, "Ca 3d": 5, "the rest": 13}, "states_at_the_fermi_level_per_eV_per_atom_of_its_element": {"Ca 3d": 0.018, "Sn 5s": 0.02, "Sn 5p": 0.067, "Bi 6s": 0.01, "Bi 6p": 0.039}}, "structure": {"cell": {"a": 4.515, "c": 27.139}, "sites": [["Ca", "3a", 0, 0, 0], ["Sn", "6c", 0, 0, 0.2039], ["Bi", "6c", 0, 0, 0.4058]], "relaxed_in": "r²SCAN+rVV10", "starting_structure": "a calculated one from the Alexandria database"}, "ground_state": {"method": "r²SCAN+rVV10", "program": "our DFT code", "energy_above_hull_meV_per_atom": 56, "magnetic_order": "none"}, "notes_on_the_results": {"notes": ["Part of Sn 5p lies far down, among the s bands, which pull its lower mark down to −9.8 eV, and can pull its centre too, which comes out at −3.64 eV, so neither is given as a value.", "Within 1.5 eV of the Fermi level the density of states, per eV and atom and averaged over about 0.1 eV, is highest (1.41) at +1.25 eV. Within 1.5 eV of the Fermi level it is lowest (0.040) at −0.10 eV."]}, "run_times": {"this_property": ["Our DFT code, r²SCAN+rVV10 single point with density of states, 2 runs (5 atoms, 9×9×9 k-mesh, 17×17×17 k-mesh for the density of states): 28 s each on 16 vCPUs (Intel Xeon).", "Of these, the runs added for the analysis of the shells (methods run: r²SCAN+rVV10) used 7.5 vCPU-minutes.", "Of these, the runs added for the analysis of the Fermi level (methods run: r²SCAN+rVV10) used 7.5 vCPU-minutes.", "A calculation may also rest on runs that weren't added for it."]}}